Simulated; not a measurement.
{"formula": "BaCu13", "space_group": "Fm-3c", "property": "optical response and colour of a metal", "method": {"name": "r²SCAN", "program": "dft", "known_error": "In our tests on 21 metals, its reflectance near 633 nm missed the measured one by 4 percentage points in the median, but by 19 to 28 in copper, TiN and AuAl₂, and in an earlier test by 38 in VN."}, "notes": ["The spectrum is that of independent particles, without local fields or spin–orbit coupling. The free electrons' damping isn't calculated, but taken as 0.1 eV. The transitions between bands are smeared by 0.1 eV, and their lifetimes, which would smooth peaks and dips, are left out.", "A reflectance is a flat surface's at normal incidence, and the colour is that of its mirror reflection in daylight. They and ε are means over polarisations. The film is free-standing and has that mean ε, and the sunlight is AM1.5G. The sphere is far smaller than the wavelength, and a value for a range is a mean over photon energy.", "r²SCAN puts the filled d bands of Cu too high, so any transitions from them begin too low, in a true metal by some tenths of an eV.", "The lowest plasmon is taken as the first energy at which ε₁ rises through zero with an ε₂ under 2, or under 5 if that zero is sharp. The strongest peak of energy loss can lie far higher."], "values": {"unscreened_plasma_energy_of_free_electrons_eV": 5.14, "lowest_plasmon_eV": 7.63, "interband_onset_eV": null, "reflectance_percent": {"450 nm": 55, "550 nm": 62, "633 nm": 65, "650 nm": 65}, "permittivity_at_633_nm": {"ε1": -9.6, "ε2": 14}, "interband_ε2": {"0.5 eV": 104, "0.75 eV": 49, "1 eV": 31, "1.25 eV": 16, "1.5 eV": 12, "2 eV": 13, "3 eV": 9.9, "5 eV": 3.2}, "plasmonic_quality_−ε1/ε2_at_633_nm": 0.68, "colour_CIELAB": {"L*": 83, "a*": 2, "b*": 6, "C*": 6}, "sunlight_absorbed_by_an_opaque_piece_percent": 28, "daylight_through_a_10_nm_film_percent": 33, "absorption_of_a_small_sphere_in_water_um2_per_um3": {"400 to 700 nm": 22, "700 to 1350 nm": 4.1}, "mean_interband_ε2_from_800_to_2500_nm": 36}, "structure": {"cell": {"a": 11.605}, "sites": [["Ba", "8a", 0.25, 0.25, 0.25], ["Cu", "8b", 0, 0, 0], ["Cu", "96i", 0, 0.1142, 0.1792]], "relaxed_in": "r²SCAN", "starting_structure": "a calculated one from the Materials Project"}, "ground_state": {"method": "r²SCAN", "program": "dft", "energy_above_hull_meV_per_atom": 0, "magnetic_order": "none"}, "notes_on_the_results": {"notes": ["With the transitions between bands, the lowest plasmon lies at 7.63 eV, where the mean ε₁ rises through zero and ε₂, with the free electrons' part, is 2.0.", "The mean ε₂ of the transitions between bands is already over 1 at 0.3 eV, the lowest energy that is looked at, so no onset is given. A clear window, in which it stays under 1 just above the plasmon, is looked for only where the plasmon lies under 5 eV.", "Between 0.5 and 5 eV, a small sphere of it in water absorbs with its most prominent peak at 4.72 eV, where its cross-section for each volume is 155 μm² per μm³ and ε is −2.8 + 3.1i. The sphere's plasmon needs ε₁ near −3.5 and a small ε₂."]}, "run_times": {"this_property": ["r²SCAN single point with independent-particle optics (28 atoms, 6×6×6 k-mesh, 393 bands, k·p interpolation between the k-points): 5.0 min on 4 vCPUs (AMD EPYC)."]}}